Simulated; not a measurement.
{"formula": "Sc3RuRh2Ga3", "space_group": "P-62m", "property": "electric field gradients and quadrupole couplings", "method": {"name": "r²SCAN", "program": "dft", "known_error": "In our tests on 74 crystals, 83 quadrupole couplings of various elements lay typically 10% from the measured ones, and within 25% four times in five, though small ones can be far off."}, "notes": ["The gradients are for atoms at rest. Vzz is the tensor's principal value of largest size. A coupling is the size of eQVzz/h, for the isotope's tabulated quadrupole moment Q (Stone, IAEA, INDC(NDS)-0833, 2021)."], "caution": "Some of these results are doubtful; see the notes after them.", "values": {"sites": {"Sc": {"Vzz_1e21_V_per_m2": -1.19, "asymmetry": 0.53, "isotope": "45Sc", "quadrupole_coupling_size_MHz": 6.34, "highest_NQR_line_MHz": 1.32}, "Ru": {"Vzz_1e21_V_per_m2": 7.18, "asymmetry": 0.0, "isotope": "101Ru", "quadrupole_coupling_size_MHz": 79.9, "highest_NQR_line_MHz": 24.0}, "Rh": {"Vzz_1e21_V_per_m2": 9.32, "asymmetry": 0.0}, "Ga": {"Vzz_1e21_V_per_m2": 5.01, "asymmetry": 0.74, "Vzz_axis": "along c", "isotope": "69Ga", "quadrupole_coupling_size_MHz": 20.7, "highest_NQR_line_MHz": 11.3}}}, "structure": {"cell": {"a": 7.268, "c": 3.244}, "sites": [["Sc", "3f", 0.3895, 0, 0], ["Ru", "1a", 0, 0, 0], ["Rh", "2d", "1/3", "2/3", 0.5], ["Ga", "3g", 0.724, 0, 0.5]], "relaxed_in": "r²SCAN", "starting_structure": "a calculated one from the Open Quantum Materials Database"}, "ground_state": {"method": "r²SCAN", "program": "dft", "energy_above_hull_meV_per_atom": 41, "magnetic_order": "none"}, "notes_on_the_results": {"notes": ["By Löwdin's projections, Ga's p orbital along the axis of Vzz holds 0.72 electrons, and the two across it 0.84 each on average. These counts move charge from anions to cations, so they compare only between sites with like neighbours, and to about 0.03 electron. In our tests an imbalance of under 0.2 electron followed the gradient poorly.", "At Sc, Ru and Rh, a coarser mesh of k-points may change the gradient by up to a quarter, or by 0.04 × 10²¹ V/m² where it is small."]}, "run_times": {"this_property": ["r²SCAN single point with electric field gradients (9 atoms, 3,600 k-points): 25 s on 16 vCPUs (AMD EPYC).", "r²SCAN single point with electric field gradients (9 atoms, 1,620 k-points): 72 s on 4 vCPUs (Intel Xeon).", "r²SCAN single point (9 atoms, 735 k-points): 56 s on 4 vCPUs (Intel Xeon).", "Together these used 15 vCPU-minutes."]}}